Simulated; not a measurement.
{"formula": "AgAu6Ga", "space_group": "P4/mmm", "property": "Mössbauer parameters", "of": {"nucleus": "197Au"}, "method": {"name": "r²SCAN", "program": "dft", "known_error": "Those of linear gold(I) were 11 to 38% too small, and those of square-planar gold(III) up to 1.9 mm/s off, most of all where the measured one is near zero."}, "notes": ["Spin–orbit coupling is left out, which can move the gradients at and beside Au. In our tests it moved some heavy elements' by next to nothing, and Bi's in Bi₂Se₃ by over half."], "values": {"sites": {"Au1": {"isomer_shift_mm_per_s": null, "quadrupole_splitting_mm_per_s": -0.16, "Vzz_1e21_V_per_m2": -1.49, "asymmetry": 0, "Vzz_axis": "along c"}, "Au2": {"isomer_shift_mm_per_s": null, "quadrupole_splitting_mm_per_s": -1.21, "Vzz_1e21_V_per_m2": -11.4, "asymmetry": 0, "Vzz_axis": "along c"}, "Au3": {"isomer_shift_mm_per_s": null, "quadrupole_splitting_mm_per_s": -0.78, "Vzz_1e21_V_per_m2": -7.32, "asymmetry": 0.09, "Vzz_axis": "at right angles to c"}}}, "structure": {"cell": {"a": 4.119, "c": 8.145}, "sites": [["Ag", "1a", 0, 0, 0], ["Au", "1c", 0.5, 0.5, 0], ["Au", "1d", 0.5, 0.5, 0.5], ["Au", "4i", 0, 0.5, 0.2542], ["Ga", "1b", 0, 0, 0.5]], "relaxed_in": "r²SCAN", "starting_structure": "a calculated one from the Alexandria database"}, "ground_state": {"method": "r²SCAN", "program": "dft", "energy_above_hull_meV_per_atom": 44, "magnetic_order": "none"}, "notes_on_the_results": {"notes": ["The parameters are for atoms at rest. Velocities are for the γ ray of 77.3 keV. The splitting has the sign of eQVzz, for the ground level's tabulated quadrupole moment Q of +547 mb (Stone, IAEA, INDC(NDS)-0833, 2021). A site's number counts its element's sites in the structure's order.", "At Au1 the isomer shift comes out as −0.41 mm/s.", "At Au2 the isomer shift comes out as +0.01 mm/s.", "At Au3 the isomer shift comes out as −0.12 mm/s.", "By Löwdin's projections in the DFT code, Au1's d orbitals hold 9.78 electrons, and dxy + dx²−y² − (dxz + dyz)/2 − dz² is +0.02, with z along the axis of Vzz; Au2's d orbitals hold 9.71 electrons, and dxy + dx²−y² − (dxz + dyz)/2 − dz² is −0.03, with z along the axis of Vzz; Au3's d orbitals hold 9.74 electrons, and dxy + dx²−y² − (dxz + dyz)/2 − dz² is −0.01, with z along the axis of Vzz. These counts move charge from anions to cations, so they compare only between sites with like neighbours, and to about 0.03 electron. A positive imbalance makes Vzz more positive, but uneven p orbitals, which aren't counted, often outweigh it.", "The isomer shift is against a source in Pt, from the density at the nucleus by a straight line that is fitted to the measured shifts of 12 sites. It misses those by nearly a fifth of their range, so the shift isn't given as a value."]}, "run_times": {"this_property": ["r²SCAN single point with electric field gradients (8 atoms, 2,744 k-points): 46 s on 4 vCPUs (Intel Xeon).", "r²SCAN single point with electric field gradients on a coarser k-mesh as a check (8 atoms, 1,352 k-points): 50 s on 4 vCPUs (Intel Xeon).", "r²SCAN single point (8 atoms, 648 k-points): 48 s on 4 vCPUs (Intel Xeon).", "Together these used 9.6 vCPU-minutes."]}}